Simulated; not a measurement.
{"material": "amorphous Ga₃₀Si₁₁Te₅₉", "nominal_atomic_percent": {"Ga": 30.0, "Si": 11.0, "Te": 59.0}, "how_its_cells_were_made": "A learned potential (a NEP) cooled 6 melts of about 100 atoms (starting temperature 1200 K) at 0.7 K/ps, under 0.3 GPa, and another, PET-MAD, annealed them. VASP, in r²SCAN+rVV10 without spin, then relaxed each glass's atoms and volume at 0 K. The melts were cooled under a load, which was chosen to bring six trial glasses near their measured densities. So fast a quench leaves more disorder than a real glass has, and the composition may really crystallise or unmix.", "cell": "Number 4 of 6. One cell's values scatter about the glass's.", "atoms_in_the_cell": {"Ga": 30, "Si": 11, "Te": 59}, "structure": {"method": "A learned potential's quench, last relaxed in r²SCAN+rVV10 by our DFT code.", "cubic_cell_side_angstrom": 14.936, "positions_angstrom": {"Ga": [[9.88, 2.74, 7.85], [0.33, 14.63, 11.37], [6.87, 2.24, 5.84], [11.39, 13.73, 3.92], [6.83, 12.61, 9.19], [10.56, 13.88, 8.08], [7.92, 3.42, 13.67], [5.16, 9.88, 14.19], [4.61, 3.99, 7.79], [6.05, 9.65, 2.79], [11.24, 5.32, 14.37], [7.4, 9.65, 11.19], [3.73, 7.97, 10.9], [12.0, 1.78, 11.36], [12.5, 14.29, 0.32], [1.45, 10.43, 12.91], [3.98, 0.49, 7.1], [8.67, 12.16, 0.91], [10.1, 11.55, 11.89], [14.35, 4.48, 13.21], [1.59, 4.12, 5.5], [8.47, 0.87, 0.89], [5.17, 3.41, 0.6], [3.31, 10.17, 5.17], [6.06, 0.18, 13.01], [0.97, 7.6, 4.34], [2.8, 7.33, 7.21], [12.94, 6.42, 10.97], [1.72, 1.92, 14.48], [1.7, 10.58, 1.7]], "Si": [[3.49, 11.94, 10.76], [12.37, 6.84, 2.91], [11.88, 9.84, 8.66], [3.59, 3.97, 4.08], [1.39, 0.6, 4.38], [13.54, 2.64, 9.77], [10.96, 8.87, 5.78], [9.8, 9.43, 3.81], [3.45, 1.63, 3.63], [4.01, 9.97, 9.62], [0.59, 14.3, 2.52]], "Te": [[0.44, 6.29, 6.63], [11.69, 6.51, 5.32], [4.02, 5.28, 1.99], [12.74, 10.52, 6.37], [11.73, 12.14, 9.84], [0.07, 4.58, 10.61], [12.27, 2.92, 13.76], [10.86, 0.7, 2.05], [6.24, 2.03, 8.46], [7.66, 3.32, 1.48], [13.17, 6.9, 13.6], [9.95, 0.9, 9.8], [10.91, 5.05, 1.97], [4.62, 6.44, 8.87], [8.95, 1.02, 13.26], [8.19, 13.36, 7.16], [0.92, 11.99, 10.71], [2.32, 9.94, 7.72], [5.42, 3.52, 12.95], [11.65, 9.14, 2.1], [3.8, 8.92, 1.31], [5.84, 7.96, 12.51], [14.75, 10.46, 14.87], [1.57, 4.47, 14.56], [5.44, 0.41, 4.6], [14.79, 6.36, 2.37], [4.52, 13.87, 9.55], [9.11, 5.63, 12.88], [14.67, 2.49, 4.66], [2.62, 12.99, 1.87], [3.67, 7.56, 4.72], [12.32, 14.46, 6.24], [10.87, 12.06, 14.42], [2.36, 2.84, 7.67], [13.74, 8.67, 9.89], [8.03, 4.33, 8.78], [12.89, 14.37, 12.48], [5.7, 4.6, 5.43], [14.67, 0.55, 8.93], [7.54, 12.33, 11.77], [7.5, 9.84, 0.5], [9.78, 8.62, 8.01], [10.79, 5.05, 10.43], [6.36, 9.98, 8.69], [3.83, 1.21, 1.11], [5.37, 11.51, 4.49], [1.95, 13.88, 6.17], [1.69, 7.88, 12.42], [2.45, 0.82, 12.28], [13.47, 12.74, 2.5], [3.73, 11.91, 13.35], [0.82, 10.26, 4.19], [14.57, 1.14, 0.96], [9.27, 11.97, 3.59], [6.74, 13.87, 1.01], [7.76, 7.96, 3.95], [9.84, 8.98, 11.68], [12.27, 3.93, 7.98], [9.37, 2.08, 5.39]]}}, "density": {"method": "The volume that VASP's r²SCAN+rVV10 gave after the learned potential's quench.", "known_error": "It was about 4% under the measured density in 32 chalcogenide glasses and films.", "g_per_cm3": 4.95}, "thermal_conductivity": {"method": "Calculated by the harmonic theory of Allen and Feldman, in r²SCAN+rVV10 without spin, by our plane-wave PAW DFT code. That relaxed the cell's atoms again at its volume, to 0.003 eV/Å, and found its force constants by perturbation theory, at 420 eV and Γ. They were interpolated to 4×4×4 wavevectors, with the long-ranged forces of the Born charges. A mode's diffusivity sums its couplings to the others by the heat flux, and we gave that sum's delta function a Gaussian's standard deviation of 0.37 meV, which is four spacings of the lower half of the modes. The modes have Bose–Einstein statistics, and the structure is frozen at every temperature. Anharmonicity, the long free paths of sound waves, any electrons' heat and a film's interfaces are left out.", "known_error": "It usually reads low, and it failed its check on changes. For about 35 chalcogenide glasses and films at room temperature, it gave a median of about 0.75 of the measured value, and 0.6 to 1.15 for eight in ten. Most bulk selenides read about 0.7, as did Ge₂Sb₂Te₅, the best-measured film, while one laboratory's films and two Te-rich glasses mostly read high. It followed the changes among bulk Ge–Ga–Se glasses, but among like tellurides it did worse than assuming none. Other temperatures are unchecked, and many such glasses soften or crystallise below 600 K.", "at_300_k_w_per_m_k": 0.138, "along_x_y_and_z_at_300_k_w_per_m_k": [0.138, 0.128, 0.148], "by_temperature_w_per_m_k": {"100 K": 0.127, "150 K": 0.133, "200 K": 0.136, "250 K": 0.137, "300 K": 0.138, "400 K": 0.139, "500 K": 0.139, "600 K": 0.139}}, "dielectric_response": {"method": "Perturbation theory in r²SCAN+rVV10 by our DFT code, on one shifted k-point, with the ions' part from the harmonic modes at Γ. One soft mode can dominate that part in a cell.", "known_error": "These weren't checked against measurements, and defect levels in a quenched cell's gap can inflate them. In 99 chalcogenide cells the electronic constant was a median 6% above that of a method in VASP, and the static one 9%.", "electronic_dielectric_constant": 9.78, "static_dielectric_constant": 13.7, "mean_born_charges_e": {"Ga": 2.3, "Si": 1.46, "Te": -1.44}}, "run_times": ["r²SCAN+rVV10 relaxation, perturbation theory with a field and Allen–Feldman sums in our DFT code (100 atoms): 3,890 s on 16 vCPUs (AMD EPYC)."]}